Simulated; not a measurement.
{"formula": "FeSi2", "space_group": "Cmce", "property": "the elastic constants, and the bulk, shear and Young's moduli, in a hybrid", "method": {"name": "small strains in a hybrid, starting from the crystal as relaxed in PBE0", "program": "dft", "run_in": "PBE0", "as_run": ["The DFT code strained the relaxed crystal in PBE0. Its stresses are corrected for a coarse k-mesh by runs of r²SCAN."], "in_general": "The crystal is strained slightly along each independent direction, in the hybrid that relaxed it and its own magnetic order. Each cell's atoms are relaxed on a coarse k-mesh, and r²SCAN's change of stress on a fine one corrects for that, except in a magnetic or correlated insulator, or where a strain nearly closes r²SCAN's gap. The moduli are Hill's means at 0 K. The DFT code relaxes the crystal and each strained cell's atoms, and gives the stresses. Our own scripts combine them and fit the constants."}, "notes": ["The DFT code strained the relaxed crystal in PBE0. Its stresses are corrected for a coarse k-mesh by runs of r²SCAN."], "values": {"bulk_modulus_in_GPa": 208, "shear_modulus_in_GPa": 154, "Young's_modulus_in_GPa": 371}, "structure": {"cell": {"a": 9.77, "b": 7.647, "c": 7.724}, "sites": [["Fe", "8d", 0.2158, 0, 0], ["Fe", "8f", 0, 0.1928, 0.1847], ["Si", "16g", 0.1269, 0.044, 0.727], ["Si", "16g", 0.1284, 0.2267, 0.4493]], "relaxed_in": "PBE0", "starting_structure": "a measured one from the Crystallography Open Database"}, "notes_on_the_results": {"notes": ["Elastic constants in GPa (atoms relaxed under strains of about 1%, x along a and y in the plane of a and b): C₁₁ = 384, C₁₂ = 109, C₁₃ = 78.7, C₂₂ = 441, C₂₃ = 126, C₃₃ = 427, C₄₄ = 167, C₅₅ = 144, C₆₆ = 150.", "A polycrystal, by Hill's mean: bulk modulus 208 GPa, shear modulus 154 GPa, Young's modulus 371 GPa, Poisson's ratio 0.20.", "Held at PBE0's lattice and not its own, and with its atoms relaxed, r²SCAN gives a bulk modulus of 212 GPa and a shear modulus of 153 GPa."]}, "run_times": {"this_calculation": ["r²SCAN relaxation in a fixed cell for the elastic constants, 7 runs (24 atoms, 60 k-points): from 10 s to 43 s (both of those: 4 steps) on 16 vCPUs, summing to 2.1 min.", "PBE0 relaxation in a fixed cell for the elastic constants, 6 runs (24 atoms, 3×3×3 k-mesh): from 30 s (3 steps) to 2.1 min (4 steps) on 16 vCPUs, summing to 5.9 min.", "r²SCAN single point for the elastic constants, 12 runs (24 atoms): from 12 s (3×3×3 k-mesh) to 24 s (60 k-points) on 4 vCPUs (AMD EPYC), summing to 3.4 min.", "Together these used 2.4 vCPU-hours."]}}